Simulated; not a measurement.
{"formula": "CaCoNiSi2", "space_group": "I-4m2", "property": "relaxed structure and formation energy", "method": {"name": "r²SCAN", "program": "dft", "known_error": "On magnetic metals in our tests, it missed measured formation enthalpies by 0.08 eV per atom and volumes by 2% on average. Its competing phases and elements may have used any of our builds. Put on one zero, their energies agreed within 0.13 meV per atom in nine of ten, but about one magnetic run in fifty ended in another state."}, "notes": ["A learned potential took the relaxation's first steps, and DFT finished it. No distortion of lower symmetry was looked for, except any that an order of spins or orbitals brings, so the crystal may be unstable against one.", "The hull is built from a list of measured and predicted phases of these elements, in the same method. Most of those were relaxed by a learned potential and then loosely by DFT, which in a few left the potential's cell as it was.", "In our tests the cohesive energies of 22 transition metals missed by 0.4 eV per atom on average, and a compound carries its elements' errors in proportion.", "The states at the Fermi level are averaged over about 0.1 eV.", "Our list of phases has no other structure of this formula, so none was compared.", "r²SCAN puts the magnetic metals Cr, Fe and Co too low in energy beside many of their compounds, so one that has been made can seem unstable, most of all where that element is among its competing phases. In our tests, the formation energies of CoSb, Co₂P, Zr₂Co, HfCo₂, FeGe, FeSi and Cr₃Si lay about 0.1 to 0.2 eV per atom above measured ones, but those of Pt's alloys with Cr or Fe (CrPt₃, FePt, FePt₃ and Fe₃Pt) lay about as far below.", "r²SCAN can give a metal moments that are too large, or that the real one lacks, and can choose the wrong order."], "caution": "Some of these results are doubtful; see the notes after them.", "structure": {"cell": {"a": 3.927, "c": 9.77}, "sites": [["Ca", "2a", 0, 0, 0], ["Co", "2c", 0, 0.5, 0.25], ["Ni", "2d", 0, 0.5, 0.75], ["Si", "4e", 0, 0, 0.3689]], "relaxed_in": "r²SCAN", "before_relaxation": {"source": "a calculated one from the Open Quantum Materials Database", "space_group": "I-4m2", "cell": {"a": 3.918, "c": 9.811}, "sites": [["Ca", "2a", 0, 0, 0], ["Co", "2c", 0, 0.5, 0.25], ["Ni", "2d", 0, 0.5, 0.75], ["Si", "4e", 0, 0, 0.3709]]}}, "values": {"formation_energy_eV_per_atom": -0.598, "energy_above_hull_meV_per_atom": 2, "cohesive_energy_eV_per_atom": 4.76, "band_gap_eV": 0.0, "states_at_fermi_level_per_eV_per_atom": 0.44, "unenhanced_sommerfeld_coefficient_mJ_per_K2_per_mol_of_atoms": 1.04, "density_g_per_cm3": 4.71, "volume_Å3_per_atom": 15.07, "magnetic_order": "antiferromagnetic", "kind_of_order_is_decided_in_this_method": false, "net_moment_μB_per_formula_unit": 0.0, "dimensions_of_bonding": 3, "is_polar": false, "nearest_neighbours_Å": {"Co–Si": 2.28, "Ni–Si": 2.28, "Ca–Si": 3.06}, "neighbours": {"Ca": "8 Si at 3.06 Å, 4 Co at 3.13 Å and 4 Ni at 3.13 Å [2 more Si at 3.60 Å]", "Co": "4 Si at 2.28 Å, 4 Ni at 2.78 Å and 4 Ca at 3.13 Å", "Ni": "4 Si at 2.28 Å, 4 Co at 2.78 Å and 4 Ca at 3.13 Å", "Si": "2 Co at 2.28 Å, 2 Ni at 2.28 Å, 1 Si at 2.56 Å and 4 Ca at 3.06 Å [1 more Ca at 3.60 Å]"}, "shortest_distances_of_other_pairs_Å": {"Ca–Ca": 3.93, "Co–Co": 3.93, "Ni–Ni": 3.93}, "lowest_mixture_of_other_formulas": [{"formula": "CaCo2Si2", "space_group": "I4/mmm", "share_of_atoms": 0.5, "formation_energy_eV_per_atom": -0.547, "structure_is_from": "the Materials Project"}, {"formula": "CaNi2Si2", "space_group": "I4/mmm", "share_of_atoms": 0.5, "formation_energy_eV_per_atom": -0.653, "structure_is_from": "the Materials Project"}], "energy_above_that_mixture_meV_per_atom": 2}, "notes_on_the_results": {"notes": ["The formation energy is relative to fcc Ca, ferromagnetic fcc Co (lower in r²SCAN than its usual form), ferromagnetic fcc Ni and diamond Si.", "The magnetic order is undecided, since the lowest states are too close to rank with confidence."]}, "run_times": {"relaxation_and_ground_state": ["The learned potential PET-OMat, first guess at the structure, which DFT may not use (5 atoms): 8 s on 4 vCPUs (AMD EPYC).", "r²SCAN single point, 8 runs: from 11 s (5 atoms, 128 k-points, spin-polarised) to 50 s (10 atoms, 256 k-points, spin-polarised, light settings) on 4 vCPUs (Intel Xeon), summing to 3.7 min.", "r²SCAN single point, 3 runs (spin-polarised): from 11 s (10 atoms, 288 k-points, light settings) to 81 s (20 atoms, 144 k-points, light settings) on 16 vCPUs, summing to 1.9 min.", "r²SCAN relaxation (5 atoms, 512 k-points, spin-polarised, 5 steps): 30 s on 4 vCPUs (Intel Xeon).", "r²SCAN relaxation, 4 runs (spin-polarised): from 12 s (5 atoms, 1,125 k-points, 4 steps) to 20 s (10 atoms, 600 k-points, 4 steps) on 16 vCPUs, summing to 65 s.", "r²SCAN single point with band energies (10 atoms, 600 k-points, bands at 252 k-points, spin-polarised): 24 s on 16 vCPUs (AMD EPYC).", "Together these used 72 vCPU-minutes."]}}